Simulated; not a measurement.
{"formula": "Pb2Ti3O8", "space_group": "C2/m", "property": "point defect", "of": {"defect": "F on O's site", "site": ["O", "8j", 0.0905, 0.2273, 0.8908]}, "method": {"name": "r²SCAN+rVV10 supercell at one k-point, searched from several starting structures in PBEsol, corrected for its size, and set against HSE06's band edges", "program": "VASP 6.6.1, with our DFT code for the band edges and the permittivity, and pydefect 0.10.1 for the correction", "known_error": "Twenty donors' levels were 0.15 eV from measured ones on average, but the seven deeper than 0.1 eV were 0.4 off and the worst 1.4; formation energies were 0.5 eV off for Schottky and Frenkel pairs, nearly all in halides, and a like calculation of neutral oxygen vacancies was 0.8 eV off."}, "notes": ["Only the nearest neighbours are listed, so longer bonds may be left out. In such a compound of Pb and Ti, HSE06's gap may be too wide as well as too narrow, and the levels' depths err with it. The edges' error also passes into the formation energies of charged states, and of those with a shallow or localised carrier.", "The remaining notes are on the crystal's structure and ground state.", "The gap in r²SCAN+rVV10 is typically 20 to 30% too narrow, by our tests."], "caution": "Some of these results are doubtful; see the notes after them.", "structure": {"cell": {"a": 12.214, "b": 5.999, "c": 5.133, "beta": 109.71}, "sites": [["Pb", "4i", 0.2933, 0, 0.8368], ["Ti", "2a", 0, 0, 0], ["Ti", "4h", 0, 0.2591, 0.5], ["O", "4i", 0.0874, 0, 0.3974], ["O", "4i", 0.4022, 0, 0.5365], ["O", "8j", 0.0905, 0.2273, 0.8908]], "relaxed_in": "r²SCAN+rVV10", "starting_structure": "a calculated one, made by putting other elements into a structure from the Materials Project or the Crystallography Open Database and relaxing it with the learned potential PET-OMat"}, "values": {"host_band_gap_eV": 2.81, "stable_charges": [1], "further_charges_may_be_stable": true, "transition_levels": [], "formation_energy_with_fermi_level_at_valence_band_top_eV": {"+1": -1.63}, "formation_energy_with_fermi_level_in_mid_gap_eV": -0.22, "growth_for_these_energies": {"favours_the_defect": "most", "chemical_potentials_from_elements_at_0_K_eV": {"F": -3.92, "O": -2.85}, "in_equilibrium_with": ["the phases into which the crystal would decompose, in its place", "elemental Pb", "solid PbTiO₃ from the Materials Project", "solid PbTi₃O₇ from the Materials Project", "solid Pb₂Ti₄O₉F₂ from the Materials Project"]}}, "ground_state": {"method": "r²SCAN+rVV10", "program": "our DFT code", "energy_above_hull_meV_per_atom": 39, "magnetic_order": "none"}, "notes_on_the_results": {"notes": ["Charges from +1 to −1 were calculated, in a supercell of 65 atoms whose images lie 9.7 Å apart. There, at one mean-value k-point, away from Γ, VASP relaxed twelve defect structures with PBEsol, and then, with r²SCAN+rVV10, the best at each charge that the defect held. A relaxation stops, often at its first step in the second functional, once it is predicted to gain under 4 meV more in the first or 8 meV in the second, and that gain is counted. One that runs out of steps may have up to 50 meV left. The size correction (after Kumagai and Oba) uses a static permittivity of 27 to 83 by axis. Of three sites it is on the one that is lowest at a charge of +1, by 0.21 and 0.23 eV in PBEsol. Its other charges were started only there, and on another site its levels may differ.", "Aligned by the mean electrostatic potential, HSE06's valence-band top lies 0.37 eV below r²SCAN+rVV10's, and its conduction-band bottom 0.57 eV above r²SCAN+rVV10's, whose gap is 1.87 eV with the supercell's settings. These values leave out spin–orbit coupling, which narrows the ground state's gap by 0.06 eV. Unless it is said below, a deep level stays put while those edges move, so its depth changes by that edge's shift.", "It isn't known whether the defect can turn negative.", "At a charge of +1, it has 2 Ti at 2.15 Å, 1 Pb at 2.42 Å and 1 O at 2.57 Å, where O had 2 Ti at 1.95 Å, 1 Pb at 2.30 Å and 1 O at 2.57 Å. At a charge of 0 the defect has the localised electron. 56% of its orbital is on one Ti, with 20% on another Ti nearby. The first Ti's 6 bonds to O, of 1.92 to 2.08 Å, lengthen by between 0.01 and 0.08 Å.", "These energies put the crystal 39 meV per atom above its competing phases of other formulas, so it is taken as level with them, which narrows the chemical potentials' range or fixes them.", "The following capture's numbers are only for information, and aren't settled, since the energy of one of its two charges isn't. At a charge of 0 the defect can capture a hole from the valence-band top, which frees 2.45 eV. The atoms then move, by 1.4 amu^½ Å in mass-weighted distance, and give 0.65 eV to phonons, so the emission peaks at 1.80 eV. Of that relaxation, 0.28 eV is the correction for the cell's size, mostly for the ions' polarisation beyond it. The motion and its forces are only those within the cell. By the forces that set off that motion, the phonons' mean energy is 70 meV, and so the Huang–Rhys factor is 9.3. That makes the band 0.50 eV wide at half its height in the cold, and 0.54 eV at 300 K. The two states' parabolas cross 1.2 eV up, which is the classical barrier to capture without light. Any error in HSE06's gap passes into these energies.", "At a charge of −1 the extra electrons spread widely from each of the search's usual starting structures that settled in PBEsol, whose conduction band lies too low. So four distorted starting structures were relaxed again at a k-point where that band lies 0.18 eV higher. None gave a settled structure with those electrons localised in the gap. A DX centre isn't ruled out.", "An electron traps itself beside it by 0.36 eV, and in the perfect crystal by 0.34 eV, so the defect hardly binds it, and the energy and levels at a charge of 0 aren't counted.", "These numbers aren't settled, and are only for information. With the Fermi level at the valence-band top, the formation energy came out at 0.82 eV at a charge of 0. A localised carrier's energy is from an orbital of the distorted cell without it, and moves with its band edge from r²SCAN to HSE06. Counted from the valence-band top, the runs put the level (+1/0) at 2.45 eV.", "F₂ and O₂ are taken as no richer than at 1000 K and 1 bar, and all else is at 0 K. With the Fermi level less than 1.63 eV above the valence-band top its energy is below zero, so it would form until it had pushed the Fermi level back."]}, "run_times": {"this_property": ["Our DFT code, r²SCAN single point, 2 runs (13 atoms): 8 s (60 k-points) and 14 s (240 k-points) on 4 vCPUs (Intel Xeon 6975P-C).", "Our DFT code, r²SCAN single point with band energies, 3 runs (13 atoms): from 10 s (60 k-points, bands at 10 k-points) to 32 s (60 k-points, bands at 116 k-points) on 4 vCPUs, summing to 56 s.", "Our DFT code, HSE06 single point (13 atoms, 60 k-points): 39 s on 16 vCPUs (AMD EPYC).", "Our DFT code, r²SCAN DFPT Γ-point phonons, permittivity and Born charges with their ground state (13 atoms, 84 k-points, further k-points of its own for the field's response): 1.9 min on 4 vCPUs (Intel Xeon Platinum 8488C).", "pydefect, finite-size charge corrections, 15 runs: 2 to 3 s each on 4 vCPUs (AMD EPYC), summing to 35 s.", "Its runs, timed or not, include those on the perfect crystal, and any on an element, but not those behind its hull of competing phases."]}}